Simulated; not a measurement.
{"fragment": "HCN", "formula": "CHN", "face": "tetragonal MoSi₂(110)", "about": "Part of a network of reactions for the thermal atomic layer deposition of MoSi2 on itself. The slab was cut from the crystal at rev-vdW-DF2's lattice (a = 3.215, c = 7.867 Å), and is 6.8 Å thick, with its lowest 50% of atoms held and Mo and Si outermost. In rev-vdW-DF2 its surface energy is 8% above that of the lowest face that was tried, (112), at chemical potentials midway between those of the film's equilibria with its two neighbouring solids. In rev-vdW-DF2's tests of this slab with Cl, CO and an adatom, a finer k-mesh than the energies' moved an energy of adsorption by up to 0.005 eV (0.2%), a wider cell (where the site was the same) by 0.007 eV (0.3%), and more held layers by 0.04 eV (2.1%), where the percentages are of those energies' mean size. The film is taken to be this form of the crystal, though it may grow in another, or be amorphous.", "method": "Plane-wave PAW DFT. rev-vdW-DF2 made the structures and vibrations, from starts that learned potentials proposed, and r²SCAN+rVV10, optB88-vdW and RPBE are single points on those structures. optB88-vdW is close kin to rev-vdW-DF2, so their agreement shows little, and RPBE has no dispersion, so it binds large fragments too weakly. A star marks what is adsorbed. Each fragment is alone in its cell on a clean face, where a film that grows is crowded and rough. Energies are electronic, with no zero-point energy unless they say so. The slab is Mo28Si56, with its lowest 42 atoms held, in a cell of 1.25 nm² by 25 Å, with a dipole correction. Its k-mesh is 2×2 shifted for structures and 3×3 for energies, which are extrapolated from a Gaussian smearing of 0.2 eV. Each energy had a search for lower electronic states. rev-vdW-DF2's also tested for a magnet, and the other methods have spin only where it found one. Free molecules and solids were relaxed in rev-vdW-DF2 too, in cells and meshes of their own, and each method has one cutoff for them and the slab. Atoms count as bonded within 1.22 times the sum of their covalent radii plus 0.1 Å, and hollows of different stacking aren't told apart. Wavenumbers are with the slab held still, so by the reduced mass the stretch of a bond to one of its atoms is too low, by up to about half where that atom is much the lighter.", "search": "The learned potential PET-MAD relaxed 40 starts, which were made by docking it at random sites. It then tried 16 changes to the lowest. Another learned potential relaxed 96 more starts. DFT relaxed 5 of the proposed structures.", "known_errors": ["Against 9 binding energies of H, O and small molecules on Ru, Rh and Ir, derived from measurements, the mean absolute error was 0.33 eV (29% of the mean size) in rev-vdW-DF2, 0.49 (43%) in r²SCAN+rVV10, 0.33 (29%) in optB88-vdW and 0.29 (25%) in RPBE. In rev-vdW-DF2, all of them were too strong. RPBE's error is mostly that of NH₃ and two alkanes, which it binds too weakly or not at all. In rev-vdW-DF2, 7 differences between them of over 0.2 eV (0.61 on average) were 25% off, and 100% had the right sign. So rev-vdW-DF2 missed our pass mark (0.2 eV and 25%, with differences under 50% off and 85% right in sign). Trends between faces are barely tested. No measured case had a halogen, a precursor or a large ligand, or was on Mo or a compound.", "A random 75 early fragments were searched again, about three times as hard and from another seed. In rev-vdW-DF2 that found a state over 0.1 eV lower (3% of a mean formation energy) in 6 of them, by at most 0.8 eV. The larger ones among them had had about 50 to 65 starts on PET-MAD, where later ones have 112."], "adsorption_energy_eV": {"reaction": "HCN(g) → HCN*", "rev-vdW-DF2": -2.23, "r²SCAN+rVV10": -2.38, "optB88-vdW": -2.15, "RPBE": -1.48, "range": "0.90 eV, 44% of their mean size (0.23 eV without RPBE)", "signs": "agree"}, "formation_energy_eV": {"reaction": "CH4(g) + NH3(g) → HCN* + 3 H2(g)", "rev-vdW-DF2": 0.99, "r²SCAN+rVV10": 1.2, "optB88-vdW": 0.95, "RPBE": 1.72, "range": "0.77 eV, 63% of their mean size (0.25 eV without RPBE)", "signs": "agree"}, "desorption": {"about": "Whole, by detailed balance with an ideal gas, assuming that every collision sticks with no barrier, on 15 sites a nm². It may react sooner. The adsorbate's atoms vibrate harmonically on a rigid slab, with imaginary modes and those under 50 cm⁻¹ raised to that, which understates the entropy of what is loosely bound.", "°C": [200, 300, 400], "rev-vdW-DF2_zero_point_change_on_adsorbing_eV": 0.09, "free_energy_of_adsorption_at_10_Pa_eV": {"rev-vdW-DF2": [-0.92, -0.66, -0.39], "r²SCAN+rVV10": [-1.08, -0.81, -0.55], "optB88-vdW": [-0.85, -0.58, -0.32], "RPBE": [-0.17, 0.09, 0.36]}, "log10_rate_constant_per_s": {"rev-vdW-DF2": [-5.6, -1.6, 1.2], "r²SCAN+rVV10": [-7.3, -3.0, 0.0], "optB88-vdW": [-4.8, -1.0, 1.8], "RPBE": [2.3, 5.0, 6.8], "range": [9.6, 8.0, 6.8], "range_without_RPBE": [2.5, 2.0, 1.8]}}, "in_rev-vdW-DF2": {"bonded": "C to 1 Mo and 1 Si; N to 1 Mo and 1 Si", "bonds_to_the_slab_Å": {"C1–Si(s)": [1.88], "C1–Mo(s)": [2.22], "N3–Si(s)": [1.8], "N3–Mo(s)": [2.15]}, "own_bonds_Å": {"C1–H2": 1.1, "C1–N3": 1.38}, "bader_charge_e": -1.85, "bader_charges_e": {"C1": -0.45, "H2": 0.05, "N3": -1.45}, "work_function_eV": {"clean": 4.45, "with_it": 4.54}, "d_band_centre_of_the_bonded_atoms_when_clean_eV": -0.11, "largest_move_of_a_slab_atom_Å": 0.27, "wavenumbers_cm-1": "323 352 474 516 615 752 1140 1155 2975", "poses_and_their_eV_above_it_on_the_structures_mesh": [["C to 1 Mo and 1 Si; N to 1 Mo and 1 Si", 0.0], ["C to 1 Mo and 1 Si; N to 1 Mo and 1 Si", 0.48], ["C to 1 Mo and 2 Si; N to 1 Mo and 2 Si", 0.72], ["C to 1 Mo; N to 1 Mo and 1 Si", 0.88], ["N to 1 Mo", 0.93]], "structure_Å": "C1 0.00 0.00 1.50; H2 -0.46 0.46 2.39; N3 1.36 -0.19 1.44; Si(s) -0.95 -0.88 0.13; Mo(s) 0.93 1.31 -0.04; Si(s) 1.83 -1.34 0.15"}, "run_times": ["a search for a fragment's poses with the learned potential PET-MAD (87 atoms): 211 s on 16 vCPUs (Intel Xeon).", "relaxations with a learned potential, and not DFT (87 atoms): 15 s on one shared H100.", "rev-vdW-DF2 relaxation of a slab, 6 runs (84 to 87 atoms): 23 to 307 s each on 16 vCPUs (AMD EPYC, Intel Xeon).", "rev-vdW-DF2 single point on a slab, with a search for lower electronic states, 3 runs (84 to 87 atoms): 23 to 794 s each on 16 vCPUs (AMD EPYC, Intel Xeon).", "r²SCAN+rVV10 single point on a slab, with a search for lower electronic states, 2 runs (84 to 87 atoms): 89 to 192 s each on 16 vCPUs (AMD EPYC, Intel Xeon).", "optB88-vdW single point on a slab, with a search for lower electronic states, 2 runs (84 to 87 atoms): 34 to 82 s each on 16 vCPUs (AMD EPYC, Intel Xeon).", "RPBE single point on a slab, with a search for lower electronic states, 2 runs (84 to 87 atoms): 37 to 40 s each on 16 vCPUs (AMD EPYC).", "rev-vdW-DF2 force constants of an adsorbate by finite differences in the DFT code (87 atoms): 463 s on 16 vCPUs (Intel Xeon)."]}